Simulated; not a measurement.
{"material": "amorphous SiO₂/largely crystalline HfO₂ with an oxide layer of 50% La and 50% Sc", "family": "dipole layers between amorphous silica and largely crystalline hafnia", "design": {"dopant": "La", "codopant": "Sc", "share": 50}, "added_cations_1e14_per_cm2": {"La": 3.63, "Sc": 3.63}, "method": "Learned potentials made this structure. NEP89 quenched the two films, and PET-MAD relaxed them, and then, with every mass set to 25 u, melted the middle of the stack at 5000 K, held it at 3200 K for 4.5 ps, cooled it to 1400 K in 9 ps and then to 100 K, and relaxed it. r²SCAN at 500 eV (PAW, Γ point, dipole correction) then relaxed it for up to 12 steps, towards 0.12 eV/Å. Atoms tagged 0 stayed where the potentials put them, and those tagged 2 moved as one body. The undoped stacks' and crystalline oxides' values were calculated beforehand in the DFT code, with the same PAW files. A threshold shift is the vacuum step of a blank, which is the same stack with a layer of HfO₂, less this stack's.", "check_against_measurements": "This method missed its check: for six elements, differences between mean shifts were 0.32 V off, where 0.25 was allowed and predicting no change gives 0.44. That supports a large change's direction, and not its size. The other quantities are unchecked. Measured with Sc alone, in other stacks: −0.05 V for a whole film of its oxide, with fixed charge taken out (Adachi et al., ECS Transactions 11(4), 157, 2007).", "limits": "There is no silicon channel, gate metal or fixed charge, and the layer was put at the interface by hand. The potentials have no explicit long-range electrostatics. PET-MAD's energies favour large dipoles more than r²SCAN's do, so it probably exaggerates differences between layers. The slab's free faces can set its gap. The melt's height is fixed by an assumed volume for each oxide, which the added thickness mostly repeats.", "note": "This is one small glass. Its step scatters from glass to glass by 0.6 to 1.2 V, depending on the layer, so only the mean of many is a prediction. A state's shares are as the DFT code divides it among the atoms, and another division would give other shares.", "zero_of_the_shifts": "The blank only adds HfO₂ to HfO₂, which should shift nothing, yet its vacuum step lies 0.26 ± 0.05 V from that of the stack with no layer, for an unknown cause. So the zero of these shifts is unsure by about that much, and those from the blank were mostly more negative than the measured ones.", "threshold_shift_of_all_cells_V": {"mean": -0.437, "standard_error": 0.065, "cells": 128, "mean_from_the_stack_with_no_layer": -0.172}, "r2SCAN": {"vacuum_step_hafnia_less_silica_eV": -1.723, "slab_gap_eV": 4.405, "highest_filled_state_shares": {"O": 0.96, "Si": 0.0, "Hf": 0.03, "La": 0.0, "Sc": 0.0}, "lowest_empty_state_shares": {"O": 0.38, "Si": 0.0, "Hf": 0.58, "La": 0.03, "Sc": 0.01}, "threshold_shift_V": 0.757, "largest_force_left_eV_per_angstrom": 0.105, "dopants": {"La": {"effective_coordination_number": 5.16, "oxygen_bond_angstrom": 2.44, "share_of_its_oxygens_on_Si": 0.48, "share_of_its_oxygens_on_Hf": 0.67}, "Sc": {"effective_coordination_number": 4.91, "oxygen_bond_angstrom": 2.055, "share_of_its_oxygens_on_Si": 0.56, "share_of_its_oxygens_on_Hf": 0.44}}, "Si_O_Si_bridges": 39, "oxygens_on_one_Si": 18, "O_O_bonds": 0}, "HSE06_on_that_structure": {"vacuum_step_hafnia_less_silica_eV": -1.852, "slab_gap_eV": 5.461}, "structure_from_the_learned_potentials": {"cell_angstrom": [10.5, 10.5, 29.0], "elements": "O Si Si Si O O O Si O O O O O O O Si O O Si Si O O Si O O Si O O Si O Si O Si O Si O O O Si O O O O O Si Si O O O Si O O O O Si O O Si O O O O O Si O Si O Si Si Si O O O O Hf O O O Hf Hf O Hf O Hf Hf O O Hf O O O O Hf O O O O Hf Hf O O O Hf O O Hf O O O O Hf O Hf Hf O O Hf Hf Hf O O O O O O O O O Hf O O Hf Hf Hf Hf O O O O Hf O O O O La O La O O O Sc O O O O La O Sc Sc O Sc O La O", "tags": "00010101100101010011101101110001011110000001000010010101011110101100010112121211111222221212111212222222112122211212121121221211112122121122211111111111111111111111", "positions_angstrom": [[7.743, 0.365, 5.47], [9.655, 6.299, 8.089], [7.18, 1.645, 6.346], [9.314, 5.921, 10.949], [1.966, 5.513, 5.673], [1.43, 1.888, 11.138], [10.245, 7.582, 7.304], [2.057, 9.168, 10.217], [3.438, 9.521, 11.05], [6.762, 8.245, 5.276], [7.498, 1.3, 7.924], [9.638, 3.127, 12.508], [8.402, 5.485, 7.439], [8.584, 6.808, 12.059], [0.429, 5.288, 8.011], [9.204, 0.345, 14.358], [3.124, 0.401, 6.697], [3.268, 7.054, 7.435], [1.645, 6.416, 11.758], [1.446, 6.106, 14.828], [5.542, 4.813, 11.211], [9.973, 4.476, 5.719], [4.553, 6.065, 11.081], [4.83, 7.337, 12.016], [5.882, 6.712, 7.264], [2.994, 9.855, 14.782], [7.223, 2.668, 11.505], [7.291, 9.994, 9.986], [1.796, 0.036, 7.567], [5.55, 1.588, 6.146], [4.544, 6.226, 8.022], [2.189, 3.106, 13.269], [3.195, 3.532, 8.113], [9.309, 6.801, 9.574], [8.802, 2.976, 11.132], [5.921, 7.839, 15.983], [8.725, 4.464, 10.489], [1.057, 1.199, 8.461], [6.973, 10.341, 8.472], [4.412, 6.795, 5.137], [4.245, 4.676, 7.639], [9.366, 8.758, 5.285], [4.045, 2.17, 8.222], [0.797, 7.307, 15.724], [7.913, 9.271, 5.865], [8.308, 4.665, 6.042], [7.144, 5.593, 5.238], [2.264, 9.379, 8.612], [2.108, 0.598, 14.196], [2.872, 6.86, 5.857], [5.365, 10.351, 8.114], [4.621, 6.576, 9.579], [7.734, 9.245, 7.514], [1.722, 7.673, 10.75], [6.051, 6.814, 5.652], [9.521, 1.823, 10.188], [7.751, 3.126, 6.016], [6.041, 3.582, 12.184], [8.144, 2.132, 18.186], [0.7, 10.071, 10.492], [0.376, 5.534, 11.348], [1.903, 3.441, 7.101], [3.046, 5.527, 11.55], [0.908, 4.65, 6.578], [2.683, 3.896, 9.564], [4.376, 8.904, 12.27], [0.64, 10.018, 6.596], [0.274, 8.526, 6.105], [4.538, 0.976, 7.264], [0.514, 1.152, 10.011], [1.712, 7.989, 5.467], [9.651, 0.275, 12.788], [7.622, 10.407, 14.342], [2.22, 5.815, 22.042], [7.291, 0.342, 18.472], [10.193, 2.32, 21.835], [8.457, 6.885, 16.389], [2.22, 9.316, 22.045], [4.605, 2.424, 19.87], [4.92, 5.73, 19.711], [6.445, 4.225, 13.607], [10.18, 5.961, 19.623], [3.633, 5.924, 18.138], [3.686, 9.314, 23.442], [6.35, 0.572, 22.34], [7.466, 2.323, 22.043], [4.938, 5.821, 21.858], [6.35, 7.57, 22.341], [6.062, 0.838, 16.852], [4.981, 0.568, 23.815], [10.006, 9.67, 15.1], [7.796, 4.072, 23.859], [0.018, 9.283, 19.715], [8.998, 0.018, 19.408], [0.864, 4.202, 20.091], [7.463, 9.321, 22.046], [3.418, 8.857, 13.593], [3.686, 2.314, 23.442], [8.943, 2.32, 23.423], [10.235, 7.57, 23.79], [7.795, 0.573, 23.858], [10.191, 5.819, 21.835], [3.685, 5.815, 23.44], [4.938, 9.32, 21.859], [1.019, 0.451, 20.193], [7.224, 3.897, 18.173], [2.538, 7.564, 23.859], [4.352, 0.306, 15.162], [2.538, 4.065, 23.858], [4.981, 7.566, 23.816], [1.106, 0.565, 22.323], [6.157, 4.037, 20.159], [2.326, 7.476, 17.353], [1.106, 4.065, 22.32], [6.144, 0.699, 20.176], [2.538, 0.564, 23.863], [7.184, 7.553, 17.783], [8.943, 5.819, 23.423], [9.797, 8.351, 16.491], [3.569, 4.116, 20.046], [10.236, 4.066, 23.791], [8.887, 4.54, 19.035], [10.234, 0.57, 23.791], [4.981, 4.068, 23.817], [5.768, 7.524, 20.203], [4.939, 2.322, 21.86], [3.934, 0.74, 18.926], [7.977, 9.468, 16.956], [4.613, 9.379, 19.73], [0.448, 4.862, 14.862], [2.221, 2.314, 22.045], [6.236, 9.777, 15.608], [1.105, 7.566, 22.321], [8.942, 9.319, 23.423], [4.102, 1.714, 16.98], [7.465, 5.82, 22.044], [8.924, 7.592, 18.996], [2.775, 9.086, 16.151], [7.796, 7.569, 23.857], [6.35, 4.07, 22.341], [10.191, 9.32, 21.835], [0.97, 5.995, 18.087], [5.977, 9.189, 18.328], [5.263, 2.986, 18.048], [7.956, 9.203, 11.894], [3.196, 8.372, 18.957], [5.229, 5.32, 15.606], [1.622, 6.727, 13.323], [6.241, 5.793, 18.108], [2.435, 2.632, 17.73], [3.688, 2.055, 13.93], [9.654, 1.826, 14.851], [0.845, 7.534, 20.305], [7.221, 4.193, 16.243], [2.891, 6.039, 15.616], [8.852, 4.132, 14.582], [4.226, 3.073, 15.498], [2.261, 4.431, 18.528], [2.841, 3.331, 11.359], [0.679, 8.84, 17.869], [0.615, 1.84, 13.15], [5.735, 9.64, 12.65], [10.202, 2.232, 19.394], [4.666, 2.656, 12.243]]}, "structure_after_r2SCAN": {"cell_angstrom": [10.5, 10.5, 29.0], "elements": "O Si Si Si O O O Si O O O O O O O Si O O Si Si O O Si O O Si O O Si O Si O Si O Si O O O Si O O O O O Si Si O O O Si O O O O Si O O Si O O O O O Si O Si O Si Si Si O O O O Hf O O O Hf Hf O Hf O Hf Hf O O Hf O O O O Hf O O O O Hf Hf O O O Hf O O Hf O O O O Hf O Hf Hf O O Hf Hf Hf O O O O O O O O O Hf O O Hf Hf Hf Hf O O O O Hf O O O O La O La O O O Sc O O O O La O Sc Sc O Sc O La O", "tags": "00010101100101010011101101110001011110000001000010010101011110101100010112121211111222221212111212222222112122211212121121221211112122121122211111111111111111111111", "positions_angstrom": [[7.743, 0.365, 5.47], [9.655, 6.299, 8.089], [7.18, 1.645, 6.346], [9.271, 5.936, 10.922], [1.966, 5.513, 5.673], [1.385, 1.952, 11.146], [10.245, 7.582, 7.304], [2.082, 9.203, 10.231], [3.479, 9.534, 11.083], [6.762, 8.245, 5.276], [7.498, 1.3, 7.924], [9.548, 3.156, 12.522], [8.402, 5.485, 7.439], [8.571, 6.847, 12.036], [0.429, 5.288, 8.011], [9.245, 0.297, 14.41], [3.124, 0.401, 6.697], [3.268, 7.054, 7.435], [1.582, 6.43, 11.729], [1.335, 6.018, 14.775], [5.441, 4.774, 11.263], [9.973, 4.476, 5.719], [4.491, 6.051, 11.085], [4.774, 7.322, 12.022], [5.882, 6.712, 7.264], [2.811, 9.782, 14.78], [7.169, 2.668, 11.485], [7.268, 10.006, 10.003], [1.796, 0.036, 7.567], [5.55, 1.588, 6.146], [4.544, 6.226, 8.022], [2.187, 3.096, 13.28], [3.195, 3.532, 8.113], [9.275, 6.819, 9.555], [8.747, 2.998, 11.131], [5.812, 7.699, 15.92], [8.651, 4.488, 10.485], [1.057, 1.199, 8.461], [6.973, 10.341, 8.472], [4.412, 6.795, 5.137], [4.245, 4.676, 7.639], [9.366, 8.758, 5.285], [4.045, 2.17, 8.222], [0.697, 7.186, 15.713], [7.913, 9.271, 5.865], [8.308, 4.665, 6.042], [7.144, 5.593, 5.238], [2.264, 9.379, 8.612], [1.974, 0.575, 14.224], [2.872, 6.86, 5.857], [5.365, 10.351, 8.114], [4.618, 6.558, 9.585], [7.734, 9.245, 7.514], [1.717, 7.712, 10.763], [6.051, 6.814, 5.652], [9.501, 1.849, 10.197], [7.751, 3.126, 6.016], [5.969, 3.524, 12.2], [8.03, 1.906, 18.197], [0.741, 10.119, 10.51], [0.337, 5.545, 11.264], [1.903, 3.441, 7.101], [2.981, 5.541, 11.556], [0.908, 4.65, 6.578], [2.699, 3.903, 9.567], [4.286, 8.848, 12.369], [0.64, 10.018, 6.596], [0.274, 8.526, 6.105], [4.538, 0.976, 7.264], [0.507, 1.187, 10.014], [1.712, 7.989, 5.467], [9.719, 0.204, 12.845], [7.676, 10.33, 14.318], [2.08, 5.579, 22.068], [7.181, 0.092, 18.405], [10.054, 2.084, 21.861], [8.423, 6.729, 16.181], [2.081, 9.08, 22.07], [4.502, 2.17, 19.875], [4.816, 5.524, 19.705], [6.352, 4.135, 13.64], [10.109, 5.735, 19.592], [3.587, 5.638, 18.036], [3.547, 9.078, 23.468], [6.211, 0.335, 22.366], [7.327, 2.086, 22.068], [4.799, 5.584, 21.884], [6.211, 7.333, 22.366], [5.902, 0.479, 16.801], [4.842, 0.332, 23.84], [10.037, 9.703, 15.276], [7.657, 3.835, 23.885], [-0.074, 9.054, 19.724], [8.915, -0.252, 19.298], [0.767, 3.987, 20.088], [7.324, 9.085, 22.071], [3.181, 8.787, 13.558], [3.547, 2.078, 23.468], [8.804, 2.084, 23.449], [10.096, 7.334, 23.815], [7.656, 0.336, 23.884], [10.052, 5.583, 21.861], [3.546, 5.578, 23.466], [4.799, 9.084, 21.885], [0.895, 0.226, 20.227], [7.122, 3.671, 18.233], [2.399, 7.328, 23.884], [4.219, 0.174, 15.094], [2.399, 3.829, 23.884], [4.842, 7.33, 23.841], [0.967, 0.329, 22.349], [6.048, 3.824, 20.169], [2.256, 7.292, 17.32], [0.967, 3.828, 22.346], [6.047, 0.473, 20.178], [2.398, 0.328, 23.889], [7.12, 7.334, 17.579], [8.804, 5.582, 23.448], [9.732, 8.244, 16.524], [3.488, 3.892, 20.028], [10.097, 3.83, 23.817], [8.803, 4.312, 19.053], [10.094, 0.333, 23.816], [4.842, 3.832, 23.842], [5.608, 7.276, 20.308], [4.8, 2.085, 21.885], [3.855, 0.47, 18.929], [7.85, 9.26, 16.848], [4.582, 9.115, 19.759], [0.391, 4.74, 14.801], [2.082, 2.077, 22.07], [6.123, 9.6, 15.35], [0.966, 7.33, 22.346], [8.803, 9.083, 23.448], [3.996, 1.42, 16.992], [7.326, 5.584, 22.069], [8.908, 7.362, 18.798], [2.653, 9.002, 16.158], [7.657, 7.333, 23.883], [6.211, 3.834, 22.367], [10.052, 9.083, 21.861], [0.923, 5.786, 18.076], [6.024, 8.874, 18.472], [5.209, 2.671, 18.056], [7.974, 9.202, 11.92], [3.202, 8.08, 18.929], [5.037, 5.066, 15.72], [1.468, 6.695, 13.297], [6.18, 5.616, 18.141], [2.361, 2.379, 17.794], [3.613, 1.948, 13.934], [9.599, 1.822, 14.845], [0.726, 7.295, 20.327], [7.115, 4.008, 16.308], [2.788, 5.952, 15.547], [8.714, 4.161, 14.647], [4.119, 2.868, 15.571], [2.182, 4.196, 18.523], [2.835, 3.335, 11.371], [0.66, 8.634, 17.905], [0.545, 1.918, 13.183], [5.638, 9.483, 13.002], [10.095, 2.003, 19.401], [4.624, 2.568, 12.256]]}, "run_times": ["melt and quench of 2 cells with the learned potential PET-MAD, 64 runs (164 atoms): 2,180 to 5,998 s each on 4 vCPUs (AMD EPYC, Intel Xeon).", "r²SCAN relaxation, 128 runs (164 atoms): 141 to 934 s each on 16 vCPUs (AMD EPYC, Intel Xeon).", "HSE06 single point, 4 runs (164 atoms): 595 to 769 s each on 16 vCPUs (AMD EPYC, Intel Xeon)."]}